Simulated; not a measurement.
{"formula": "PbS3O10", "space_group": "Pbcn", "property": "refractive index and optical absorption", "method": {"name": "r²SCAN with spin–orbit coupling, by independent particles, with the shift that would give HSE06's gap without the coupling, and without excitons, local fields or phonons", "program": "dft", "known_error": "In our tests it missed 15 measured gaps of compounds of Tl, Pb or Bi by 0.4 eV on average, mostly too low, and eight refractive indices were 4% too high."}, "notes": ["Each transition is smeared by 0.1 eV, which limits how well an onset is placed.", "The remaining notes are on the crystal's structure and ground state.", "The gap in r²SCAN is typically 20 to 30% too narrow, by our tests.", "With spin–orbit coupling a gap in r²SCAN is usually too narrow, so it needn't be nearer the real one than the gap without."], "caution": "The crystal's structure or ground state is in some doubt; see the notes after the results.", "values": {"refractive_index_at_long_wavelengths": 1.72, "electronic_permittivity": 2.94, "refractive_index_at_589_nm": 1.74, "refractive_index_at_589_nm_by_polarisation": {"along a": 1.73, "along b": 1.74, "along c": 1.74}, "birefringence_at_long_wavelengths": 0.004, "birefringence_at_589_nm": 0.004, "abbe_number": 50, "onset_of_direct_absorption_at_1_per_μm_eV": 5.91, "onset_above_band_gap_eV": 0.03, "onset_of_direct_absorption_at_10_per_μm_eV": 5.96, "direct_absorption_at_589_nm_per_μm": 0, "efficiency_of_an_ideal_solar_cell_0.5_μm_thick_by_direct_absorption_percent": 0.0}, "structure": {"cell": {"a": 11.059, "b": 8.636, "c": 8.049}, "sites": [["Pb", "4c", 0, 0.211, 0.25], ["S", "4c", 0, 0.7857, 0.25], ["S", "8d", 0.1745, 0.4302, 0.597], ["O", "8d", 0.0071, 0.13, 0.9022], ["O", "8d", 0.1037, 0.4292, 0.0992], ["O", "8d", 0.1122, 0.3236, 0.755], ["O", "8d", 0.1608, 0.3368, 0.45], ["O", "8d", 0.2052, 0.0569, 0.1623]], "relaxed_in": "r²SCAN", "starting_structure": "a calculated one from the Materials Project"}, "ground_state": {"method": "r²SCAN", "program": "dft", "energy_above_hull_meV_per_atom": 0, "magnetic_order": "none"}, "notes_on_the_results": {"notes": ["Every transition is moved up by 1.10 eV, which without the coupling would make the least direct gap 6.76 eV, as in HSE06. The coupling narrows r²SCAN's least direct gap by 0.85 eV, to 4.80 eV, which the shift makes 5.91 eV. It narrows r²SCAN's band gap by 0.85 eV, and the same change turns the 6.72 eV in HSE06 into 5.87 eV.", "Up to 13 eV, the mean ε₂, smoothed by 0.1 eV, has 5 peaks, of which the lowest in energy and the most prominent are 1.1 at 6.1 eV, 1.4 at 6.9 eV, 4.0 at 9.6 eV and 3.3 at 11.3 eV.", "Without the coupling, by the same functional and shift, absorption would reach 1 per μm at 6.76 eV, which is 0.04 eV above its band gap of 6.72 eV; the index at 589 nm would be 1.72; the Abbe number would be 54.9; a film's efficiency would be 0.0%.", "The remaining notes are on the crystal's structure and ground state.", "The ground state's band edges weren't searched for again with spin–orbit coupling, so its gap with that may be too wide."]}, "run_times": {"this_property": ["r²SCAN single point, 2 runs (56 atoms): 10 s (18 k-points) and 22 s (72 k-points) on 16 vCPUs (AMD EPYC).", "HSE06 single point with band energies (56 atoms, 8 k-points, bands at 6 k-points): 28 s on 32 vCPUs (AMD EPYC).", "r²SCAN+SOC single point with band energies (56 atoms, 18 k-points, with a search for the band edges over many further k-points): 62 s on 16 vCPUs (AMD EPYC).", "r²SCAN+SOC single point with independent-particle optics (56 atoms, 32 k-points, 256-point k-mesh for the optics, 720 bands): 16 min on 16 vCPUs (AMD EPYC).", "r²SCAN single point with independent-particle optics, 2 runs (56 atoms, 360 bands): 44 s (24 k-points, 12-point k-mesh for the optics, k·p interpolation between the k-points) and 2.6 min (32 k-points, 256-point k-mesh for the optics) on 16 vCPUs (AMD EPYC).", "Together these used 5.8 vCPU-hours."]}}